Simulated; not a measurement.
{"formula": "Zr6ON", "space_group": "R32", "property": "surface energy and work function", "of": {"face": "(1 0 -1 0)", "termination": "Zr6ON, with Zr6ON at 1.63 Å beneath it as cut"}, "method": {"name": "r²SCAN on a slab", "program": "dft", "known_error": "In our r²SCAN tests, work functions were 0.2 eV too low on average and up to 0.7 (37 faces of 16 crystals), and five elements' mean surface energies within 21% of measurement; compounds' are untested."}, "notes": ["The surface stress is rough: in our test on one face of a metal, it went from 0.8 to 1.9 N/m with the mesh and the thickness.", "The slab is bare and stoichiometric. A learned potential (PET-OMat) chose its cut and starting positions, from which r²SCAN relaxed it. A reconstruction may have been missed, and no other thickness was tried."], "values": {"surface_energy_J_per_m2": 2.0, "work_function_eV": 3.08, "tensile_surface_stress_averaged_over_directions_N_per_m": 1.8, "outer_atoms_move_out_from_slab_middle_A": {"Zr": {"least": -0.26, "greatest": 0.01}, "O": -0.14, "N": -0.21}}, "structure": {"cell": {"a": 5.656, "c": 31.4}, "sites": [["Zr", "9d", 0.3411, 0, 0], ["Zr", "9e", 0.3487, 0, 0.5], ["Zr", "18f", 0.0031, 0.6561, 0.9164], ["O", "6c", 0, 0, 0.3746], ["N", "6c", 0, 0, 0.2087]], "relaxed_in": "r²SCAN", "starting_structure": "a calculated one, made by putting other elements into a structure from the Materials Project or the Crystallography Open Database and relaxing it with the learned potential PET-OMat", "slab": {"atoms": 112, "thickness_A": 11.4, "surface_cell": {"a": 5.66, "b": 31.4, "gamma": 90.0}}}, "ground_state": {"method": "r²SCAN", "program": "dft", "energy_above_hull_meV_per_atom": 6, "magnetic_order": "none"}, "notes_on_the_results": {"notes": ["The cut breaks 40.5 Zr–Zr (3.17 to 3.42 Å), 4.5 Zr–N (2.25 to 2.27 Å) and 4.5 Zr–O (2.27 to 2.29 Å) bonds per nm², for the two new faces together.", "The remaining notes are on the crystal's structure and ground state.", "The crystal lies 6 meV per atom above another structure of this formula, one from Alexandria in space group P-31c."]}, "run_times": {"this_property": ["The learned potential PET-OMat, first guess at the structure, which DFT may not use (16 atoms): 10 s on 4 vCPUs (AMD EPYC).", "The learned potential PET-OMat, screening and relaxations of candidate slabs, 4 runs: from 49 s (at most 112 atoms, 1 face) to 3.3 min (at most 112 atoms, 14 faces) on 16 vCPUs, summing to 6.6 min.", "r²SCAN relaxation in a fixed cell, 2 runs (16 atoms, 49 k-points, cell with vacuum, 4 steps): 25 to 55 s each on 4 vCPUs.", "r²SCAN relaxation in a fixed cell (48 atoms, 28 k-points, cell with vacuum, 7 steps): 6.1 min on 16 vCPUs (Intel Xeon).", "r²SCAN single point, 4 runs (16 atoms): from 63 s (100 k-points, cell with vacuum) to 6.6 min (700 k-points) on 4 vCPUs (Intel Xeon), summing to 13 min.", "r²SCAN single point (48 atoms, 50 k-points, cell with vacuum): 2.4 min on 16 vCPUs (AMD EPYC).", "r²SCAN relaxation in a fixed cell, 2 runs (cell with vacuum, 7 steps): 10 min (112 atoms, 14 k-points) and 11 min (96 atoms, 16 k-points) on 16 vCPUs (Intel Xeon).", "r²SCAN single point, 4 runs: from 77 s (16 atoms, 800 k-points) to 6.3 min (112 atoms, 20 k-points, cell with vacuum) on 16 vCPUs, summing to 15 min.", "Together these used 15 vCPU-hours.", "These runs were for 5 cuts of its faces together."]}}